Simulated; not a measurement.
{"formula": "MnScF7", "space_group": "P2_1", "property": "spontaneous polarisation and its reversal", "method": {"name": "r²SCAN+U (U = 1.7 eV on Mn), by the Berry phase along a path from a relaxed non-polar structure, at 0 K", "program": "The DFT code, with our own scripts for that structure, the path, the branch and the barrier", "known_error": "In our tests on 22 ferroelectric phases, the polarisation at 0 K was typically 28% from the one measured at finite temperature and usually too high, by half or more in all five with barriers under 5 meV per atom. At worst it was 6.6 times the measured one in SrBi₂Ta₂O₉ and 3.5 times in Sn₂P₂S₆, or 1.9 and 2.3 times other published values, which we took up only after seeing those misses. No measurement tests the barrier or the field."}, "notes": ["The polarisation is the change from the reference, a non-polar structure halfway to the reversed crystal, on the one branch that the Berry phase follows over 7 points of a path from there to the crystal, which are interpolated and not relaxed. It is the charge that this route carries, and one that moves other atoms, or turns whole molecules, can give another size or the opposite sign.", "The reference was relaxed with its symmetry held, and is given with its own axes, origin and order of sites.", "The reference is the top of the path. Another route could be easier.", "The search went on to far references, which take a large shear, or a shift of over 1.2 Å for some atom or 0.56 Å as a root mean square.", "Of six far references that were found, DFT was given only the two that a learned potential, PET-OMat, chose after relaxing each itself. No value here is the potential's.", "References were sought only in the cell of the crystal's magnetic order. An antipolar order that needs a larger cell wasn't tried, and could lie far lower, even below the crystal.", "The remaining notes are on the crystal's structure and ground state.", "In our tests on five chlorides and bromides, the gap in r²SCAN with a U was up to 1.5 eV too narrow. We have tested no fluoride, whose gap may be several eV too narrow.", "r²SCAN+U can choose the wrong magnetic order, or give one to a crystal that really has none."], "structure": {"cell": {"a": 5.523, "b": 5.192, "c": 7.9, "beta": 107.87}, "sites": [["Mn", "2a", 0.1562, 0, 0.2721], ["Sc", "2a", 0.3765, 0.0069, 0.7981], ["F", "2a", 0.0812, 0.9878, 0.0411], ["F", "2a", 0.036, 0.214, 0.731], ["F", "2a", 0.1217, 0.6986, 0.7435], ["F", "2a", 0.2297, 0.001, 0.5146], ["F", "2a", 0.3514, 0.2863, 0.2848], ["F", "2a", 0.432, 0.7968, 0.2992], ["F", "2a", 0.4687, 0.2759, 0.9921]], "relaxed_in": "r²SCAN+U (U = 1.7 eV on Mn)", "starting_structure": "a guess, made by putting other elements into another crystal's structure, and relaxing or resizing it with learned potentials"}, "values": {"spontaneous_polarisation_μC_per_cm2": 0.3, "switching_barrier_upper_bound_meV_per_atom": 1.7, "polar_well_depth_upper_bound_meV_per_atom": 1.7, "ideal_switching_field_upper_bound_MV_per_cm": null, "its_components_along_the_axes_μC_per_cm2": {"b": 0.3}, "quanta_between_branches_μC_per_cm2": {"b": 38.6}, "shifts_along_the_polarisation_Å": {"Mn": -0.01, "Sc": 0.03, "F1": -0.07, "F2": -0.23, "F3": -0.24, "F4": 0.0, "F5": 0.2, "F6": 0.22, "F7": 0.13}, "reference_band_gap_eV": 3.03, "reference_energy_above_the_crystal_meV_per_atom": 1.7, "reference_structure": {"space_group": "P2_1/m", "cell": {"a": 5.593, "b": 5.255, "c": 7.917, "beta": 108.44}, "sites": [["Mn", "2e", 0.3484, 0.25, 0.7293], ["Sc", "2e", 0.1185, 0.25, 0.2026], ["F", "2a", 0, 0, 0], ["F", "2e", 0.2627, 0.25, 0.4856], ["F", "2e", 0.4325, 0.25, 0.9609], ["F", "4f", 0.1141, 0.0039, 0.7115], ["F", "4f", 0.4184, 0.5068, 0.2659]]}}, "ground_state": {"method": "r²SCAN+U", "program": "dft", "energy_above_hull_meV_per_atom": 0, "magnetic_order": "antiferromagnetic"}, "notes_on_the_results": {"notes": ["The shifts of the crystal's sites run from the reference to the crystal, and are measured from the mean of the F atoms. The largest shift in any direction is 0.34 Å, of F.", "No switching field is given, since the polarisation is under 1 μC/cm².", "The path has a gap at every point that was calculated.", "A far one, in space group C222_1, lies 304 meV per atom above the crystal. It gives no polarisation, since it came out with no gap, or one under 0.15 eV, which in a magnet may be a failing of the calculation."]}, "run_times": {"this_property": ["r²SCAN+U relaxation, 6 runs (36 atoms, spin-polarised): from 22 s (20 k-points, 2 steps) to 3.7 min (120 k-points, 9 steps) on 16 vCPUs (AMD EPYC), summing to 10 min.", "r²SCAN+U single point, 2 runs (36 atoms, spin-polarised): 45 s (96 k-points) and 2.1 min (240 k-points) on 16 vCPUs (AMD EPYC).", "r²SCAN+U single point with band energies, 2 runs (36 atoms, 96 k-points, spin-polarised): 48 s (bands at 21 k-points) and 65 s (bands at 59 k-points) on 16 vCPUs (AMD EPYC).", "r²SCAN+U single point with Berry-phase polarisation, 7 runs (36 atoms, 45 k-points, spin-polarised): 18 to 32 s each on 16 vCPUs (AMD EPYC), summing to 3.4 min.", "The learned potential PET-OMat, screening of polarisation-switching paths (36 atoms, 6 paths): 1.9 min on 4 vCPUs (AMD EPYC).", "Together these used 5.0 vCPU-hours."]}}